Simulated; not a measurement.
{"formula": "V5Pd", "space_group": "Cmmm", "property": "relaxed structure and formation energy", "method": {"name": "r²SCAN", "program": "dft", "known_error": "On magnetic metals in our tests, it missed measured formation enthalpies by 0.08 eV per atom and volumes by 2% on average. Its competing phases and elements may have used one too. Put on one zero, their energies agreed within 0.13 meV per atom in nine of ten, but about one magnetic run in fifty ended in another state."}, "notes": ["A learned potential took the relaxation's first steps, and DFT finished it. No distortion of lower symmetry was looked for, except any that an order of spins or orbitals brings, so the crystal may be unstable against one.", "The hull is built from a list of measured and predicted phases of these elements, in the same method. Most of those were relaxed by a learned potential and then loosely by DFT, which in a few left the potential's cell as it was.", "In our tests the cohesive energies of 22 transition metals missed by 0.4 eV per atom on average, and a compound carries its elements' errors in proportion.", "The states at the Fermi level are averaged over about 0.1 eV.", "A label such as V1 counts that element's sites, in the structure's order.", "The formation energy is relative to bcc V and fcc Pd (ferromagnetic in r²SCAN, unlike the real metal; the moments lower it by about 10 meV per atom)."], "caution": "Some of these results are doubtful; see the notes after them.", "structure": {"cell": {"a": 4.349, "b": 12.336, "c": 3.035}, "sites": [["V", "2a", 0, 0, 0], ["V", "4i", 0, 0.3243, 0], ["V", "4j", 0, 0.166, 0.5], ["Pd", "2c", 0.5, 0, 0.5]], "relaxed_in": "r²SCAN", "before_relaxation": {"source": "a calculated one from the Open Quantum Materials Database", "space_group": "Cmmm", "cell": {"a": 4.39, "b": 12.268, "c": 3}, "sites": [["V", "2a", 0, 0, 0], ["V", "4i", 0, 0.3219, 0], ["V", "4j", 0, 0.1648, 0.5], ["Pd", "2c", 0.5, 0, 0.5]]}}, "values": {"formation_energy_eV_per_atom": -0.104, "energy_above_hull_meV_per_atom": 23, "cohesive_energy_eV_per_atom": 4.68, "band_gap_eV": 0.0, "states_at_fermi_level_per_eV_per_atom": 0.82, "unenhanced_sommerfeld_coefficient_mJ_per_K2_per_mol_of_atoms": 1.94, "density_g_per_cm3": 7.37, "volume_Å3_per_atom": 13.57, "magnetic_order": "antiferromagnetic", "kind_of_order_is_decided_in_this_method": true, "net_moment_μB_per_formula_unit": 0.0, "dimensions_of_bonding": 3, "is_polar": false, "nearest_neighbours_Å": {"V–V": 2.47, "V–Pd": 2.65}, "neighbours": {"V1": "10 V (4 at 2.55, 2 at 3.03 and 4 at 3.07 Å) and 4 Pd at 2.65 Å", "V2": "12 V at 2.47 to 3.07 Å and 2 Pd at 2.65 Å", "V3": "12 V (8 at 2.47 to 2.65 and 4 at 3.00 to 3.03 Å) and 2 Pd at 2.99 Å", "Pd": "12 V (8 at 2.65 and 4 at 2.99 Å) and 2 Pd at 3.03 Å"}, "lowest_mixture_of_other_formulas": [{"formula": "V3Pd", "space_group": "Pm-3n", "share_of_atoms": 0.533, "formation_energy_eV_per_atom": -0.159, "structure_is_from": "the Materials Project"}, {"formula": "V13Pd", "space_group": "P-1", "share_of_atoms": 0.467, "formation_energy_eV_per_atom": -0.068, "structure_is_from": "our own calculations"}], "energy_above_that_mixture_meV_per_atom": 13}, "notes_on_the_results": {"notes": ["The crystal lies 23 meV per atom above another structure of this formula, one built by analogy with a form of V₅Mn, in space group C2/m. That structure has a formation energy of −0.126 eV per atom and 13.4 Å³ per atom, and is listed with 6 atoms in its primitive cell. On its own mesh of k-points, that structure's gap is zero in r²SCAN.", "The relaxed crystal is itself among the listed phases, one from OQMD.", "Only some starts reach its moments, and DFT often gives such a metal moments that the real one lacks, so this one's may not be real."]}, "run_times": {"relaxation_and_ground_state": ["The learned potential PET-OMat, first guess at the structure, which DFT may not use (6 atoms): 6 s on 4 vCPUs (Intel Xeon).", "r²SCAN single point, 16 runs: from 6 s (6 atoms, 384 k-points, light settings) to 25 s (12 atoms, 192 k-points, spin-polarised, light settings) on 4 vCPUs (AMD EPYC), summing to 4.0 min.", "r²SCAN single point, 4 runs (spin-polarised): from 13 s (12 atoms, 192 k-points, light settings) to 17 s (24 atoms, 96 k-points, light settings) on 16 vCPUs (AMD EPYC), summing to 62 s.", "r²SCAN relaxation, 7 runs: from 11 s (6 atoms, 1,056 k-points, 5 steps) to 25 s (12 atoms, 252 k-points, spin-polarised, 7 steps) on 16 vCPUs (AMD EPYC), summing to 1.8 min.", "r²SCAN single point with band energies (12 atoms, 512 k-points, bands at 267 k-points, spin-polarised): 27 s on 16 vCPUs (AMD EPYC).", "Together these used 69 vCPU-minutes."]}}